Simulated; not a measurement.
{"formula": "Zr3Ni2Si4", "space_group": "C2/m", "property": "electric field gradients and quadrupole couplings", "method": {"name": "r²SCAN", "program": "our DFT code", "known_error": "In our tests on 74 crystals, 83 quadrupole couplings of various elements lay typically 10% from the measured ones, and within 25% four times in five, though small ones can be far off."}, "notes": ["The gradients are for atoms at rest. Vzz is the tensor's principal value of largest size. A coupling is the size of eQVzz/h, for the isotope's tabulated quadrupole moment Q (Stone, IAEA, INDC(NDS)-0833, 2021). A site's number counts its element's sites in the structure's order.", "The gradient at Ni is less sure than the known error says. In our repeats of gradients over 0.3 × 10²¹ V/m² that passed our other checks, our DFT code's and VASP's sizes differed by over a quarter at 17 of 48 sites of Ni and 12 of 44 of Ir, against 4% of all others."], "caution": "Some of these results are doubtful; see the notes after them.", "structure": {"cell": {"a": 9.692, "b": 3.919, "c": 7.666, "beta": 108.53}, "sites": [["Zr", "2a", 0, 0, 0], ["Zr", "4i", 0.3715, 0, 0.306], ["Ni", "4i", 0.3306, 0, 0.6672], ["Si", "4i", 0.0967, 0, 0.4178], ["Si", "4i", 0.2803, 0, 0.9305]], "relaxed_in": "r²SCAN", "starting_structure": "a calculated one from the Alexandria database"}, "values": {"sites": {"Zr1": {"Vzz_1e21_V_per_m2": -2.95, "asymmetry": 0.02, "isotope": "91Zr", "quadrupole_coupling_size_MHz": 12.5, "highest_NQR_line_MHz": 3.76}, "Zr2": {"Vzz_1e21_V_per_m2": -3.15, "asymmetry": 0.75, "isotope": "91Zr", "quadrupole_coupling_size_MHz": 13.4, "highest_NQR_line_MHz": 3.7}, "Ni": {"Vzz_1e21_V_per_m2": 2.15, "asymmetry": 0.44, "Vzz_axis": "at 27° to its shortest bond (to Si)", "isotope": "61Ni", "quadrupole_coupling_size_MHz": 8.41, "highest_NQR_line_MHz": 4.34}, "Si1": {"Vzz_1e21_V_per_m2": -3.76, "asymmetry": 0.76}, "Si2": {"Vzz_1e21_V_per_m2": -2.84, "asymmetry": 0.62}}}, "ground_state": {"method": "r²SCAN", "program": "our DFT code", "energy_above_hull_meV_per_atom": 27, "magnetic_order": "none"}, "notes_on_the_results": {"notes": ["By Löwdin's projections, Ni's d orbitals hold 8.89 electrons, and dxy + dx²−y² − (dxz + dyz)/2 − dz² is 0.00, with z along the axis of Vzz. These counts move charge from anions to cations, so they compare only between sites with like neighbours, and to about 0.03 electron. A positive imbalance makes Vzz more positive, but uneven p orbitals, which aren't counted, often outweigh it.", "At Zr1, Zr2, Si1 and Si2, a coarser mesh of k-points may change the gradient by up to a quarter, or by 0.04 × 10²¹ V/m² where it is small."]}, "run_times": {"this_property": ["Our DFT code, r²SCAN single point with electric field gradients, 2 runs (9 atoms): 16 s (1,512 k-points) and 32 s (3,240 k-points) on 16 vCPUs (AMD EPYC).", "Our DFT code, r²SCAN single point (9 atoms, 750 k-points): 14 s on 16 vCPUs (AMD EPYC).", "Together these used 17 vCPU-minutes."]}}